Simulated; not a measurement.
{"formula": "HfN", "space_group": "Fm-3m", "property": "sound speeds, the Debye temperature, and rough estimates of the thermal conductivity", "method": {"name": "Christoffel's equation for sound, starting from the crystal as relaxed in OFR2", "program": "VASP 6.6.1", "run_in": "OFR2", "by_quantity": ["Debye temperature, longitudinal speed of sound, transverse speed of sound: OFR2, from the elastic constants"], "in_general": "The elastic constants, from strained cells in the ground state's own method, give the speeds and the Debye temperature. Cahill's model gives the conductivity of a glass, and Slack's formula a rough one for the crystal, with no scattering calculated and the anharmonicity guessed from Poisson's ratio. In our test on 51 measured crystals, with r²SCAN's elastic constants, Slack's was typically off by a factor of 2.6, either way. The ground state's own program gives the stresses. Our own scripts fit the elastic constants to them, and apply the published formulas."}, "structure": {"cell": {"a": 4.514}, "sites": [["Hf", "4a", 0, 0, 0], ["N", "4b", 0.5, 0.5, 0.5]], "relaxed_in": "OFR2", "starting_structure": "a measured one from the Crystallography Open Database"}, "values": {"longitudinal_sound_speed_of_a_polycrystal_in_km/s": 6.03, "shear_sound_speed_of_a_polycrystal_in_km/s": 3.4, "Debye_mean_of_the_sound_speeds_in_km/s": 3.73, "highest_sound_speed_in_any_direction_in_km/s": 6.72, "lowest_sound_speed_in_any_direction_in_km/s": 2.9, "acoustic_impedance_of_a_polycrystal_in_MRayl": 83.8, "Debye_temperature_from_the_elastic_constants_in_K": 491, "least_lattice_thermal_conductivity_at_300_K_by_Cahill's_model_in_W/(m_K)": 1.18, "lattice_thermal_conductivity_at_300_K_by_Slack's_formula_in_W/(m_K)": null}, "notes_on_the_results": {"notes": ["Sound, from the elastic constants by VASP's OFR2: in a polycrystal 6.03 km/s lengthwise and 3.40 in shear, from a bulk modulus of 291 GPa, a shear modulus of 160 GPa and a density of 13.90 g/cm³. Its acoustic impedance is 83.8 MRayl.", "The three waves' speeds in km/s are 6.72, 2.90 and 2.90 along a. Over all directions they range from 2.90 to 6.72.", "Debye temperature: 491 K, from a mean speed of 3.73 km/s, which is over the single crystal's directions and weights the slowest waves most.", "Cahill's model gives 1.18 W/(m K) at 300 K for the conductivity that its lattice would have as a glass, which is roughly the least that it could have.", "In OFR2 it is a metal, whose electrons carry and scatter heat, so Slack's estimate is left out."]}, "run_times": {"this_calculation": ["The learned potential PET-OMat, finite-difference Hessian to precondition DFT's relaxation, 2 runs (2 atoms): 1 s each on 4 vCPUs (AMD EPYC).", "VASP, OFR2 relaxation in a fixed cell for the elastic constants, 2 runs (2 atoms, 26×26×26 k-mesh, 1 step): 2.1 to 2.8 min each on 16 vCPUs.", "Together these used 78 vCPU-minutes."]}}